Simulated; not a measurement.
{"formula": "Tl4VF7", "space_group": "C2/m", "property": "electric field gradients and quadrupole couplings", "method": {"name": "r²SCAN+U (U = 1 eV on V)", "program": "dft", "known_error": "In our tests on 74 crystals, none a known magnet or with a U, 83 quadrupole couplings lay typically 10% from the measured ones, but small ones can be far off, and in four salts with nearly degenerate d orbitals Fe's Mössbauer splittings were mostly 1.6 to 3 times too large."}, "notes": ["The gradients are for atoms at rest. Vzz is the tensor's principal value of largest size. A coupling is the size of eQVzz/h, for the isotope's tabulated quadrupole moment Q (Stone, IAEA, INDC(NDS)-0833, 2021). A site's number counts its element's sites in the structure's order.", "Spin–orbit coupling is left out, which can move the gradients at and beside Tl. In our tests it moved some heavy elements' by next to nothing, and Bi's in Bi₂Se₃ by over half.", "We haven't compared a gradient at Tl1 and Tl2 with measurement, so the known error doesn't cover it.", "The gradients are those of the magnetic state, whose order, uneven filling of the orbitals or slight distortion can give a site a gradient or an asymmetry that the structure's symmetry forbids. Where it makes a site's atoms differ, the largest is given. An NQR line leaves out the hyperfine field of that order, which would split it.", "The remaining notes are on the crystal's structure and ground state.", "In our tests on five chlorides and bromides, the gap in r²SCAN with a U was up to 1.5 eV too narrow. We have tested no fluoride, whose gap may be several eV too narrow.", "r²SCAN+U can choose the wrong magnetic order, or give one to a crystal that really has none."], "caution": "Some of these results are doubtful; see the notes after them.", "structure": {"cell": {"a": 18.573, "b": 3.994, "c": 6.384, "beta": 100.45}, "sites": [["Tl", "4i", 0.3074, 0, 0.8122], ["Tl", "4i", 0.4123, 0, 0.3738], ["V", "2a", 0, 0, 0], ["F", "2b", 0, 0.5, 0], ["F", "4i", 0.0388, 0, 0.2979], ["F", "4i", 0.0977, 0, 0.9343], ["F", "4i", 0.2803, 0, 0.175]], "relaxed_in": "r²SCAN+U (U = 1 eV on V)", "starting_structure": "a calculated one from the Alexandria database"}, "values": {"sites": {"Tl1": {"Vzz_1e21_V_per_m2": -14.9, "asymmetry": 0.72}, "Tl2": {"Vzz_1e21_V_per_m2": -12.3, "asymmetry": 0.01}, "V": {"Vzz_1e21_V_per_m2": -7.69, "asymmetry": 0.37, "Vzz_axis": "along b (towards a neighbouring F)", "isotope": "51V", "quadrupole_coupling_size_MHz": 9.67, "highest_NQR_line_MHz": 2.04}, "F1": {"Vzz_1e21_V_per_m2": 9.78, "asymmetry": 0.21}, "F2": {"Vzz_1e21_V_per_m2": 5.44, "asymmetry": 0.53}, "F3": {"Vzz_1e21_V_per_m2": 4.24, "asymmetry": 0.41}, "F4": {"Vzz_1e21_V_per_m2": 0.95, "asymmetry": 0.93}}}, "ground_state": {"method": "r²SCAN+U", "program": "dft", "energy_above_hull_meV_per_atom": 17, "magnetic_order": "antiferromagnetic"}, "notes_on_the_results": {"notes": ["By Löwdin's projections, V's d orbitals hold 3.10 electrons, and dxy + dx²−y² − (dxz + dyz)/2 − dz² is −0.73, with z along the axis of Vzz. These counts move charge from anions to cations, so they compare only between sites with like neighbours, and to about 0.03 electron. A positive imbalance makes Vzz more positive, but uneven p orbitals, which aren't counted, often outweigh it.", "Where the asymmetry is near 1, Vzz's sign and axis say little.", "The remaining notes are on the crystal's structure and ground state.", "The crystal's relaxation moved far from the starting structure.", "The electrons with a U may settle in several states, and this is the lowest that a search found in this cell."]}, "run_times": {"this_property": ["r²SCAN+U single point with electric field gradients (24 atoms, 100 k-points, spin-polarised): 27 s on 16 vCPUs (AMD EPYC).", "r²SCAN+U single point (24 atoms, 100 k-points, spin-polarised): 62 s on 16 vCPUs (Intel Xeon).", "Together these used 24 vCPU-minutes."]}}